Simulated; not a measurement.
{"formula": "HfV2F8", "space_group": "C2/m", "property": "electric field gradients and quadrupole couplings", "method": {"name": "r²SCAN+U (U = 1 eV on V)", "program": "dft", "known_error": "In our tests on 74 crystals, none a known magnet or with a U, 83 quadrupole couplings lay typically 10% from the measured ones, but small ones can be far off, and in four salts with nearly degenerate d orbitals Fe's Mössbauer splittings were mostly 1.6 to 3 times too large."}, "notes": ["The gradients are for atoms at rest. Vzz is the tensor's principal value of largest size. A coupling is the size of eQVzz/h, for the isotope's tabulated quadrupole moment Q (Stone, IAEA, INDC(NDS)-0833, 2021). A site's number counts its element's sites in the structure's order.", "Spin–orbit coupling is left out, which can move the gradients at and beside Hf. In our tests it moved some heavy elements' by next to nothing, and Bi's in Bi₂Se₃ by over half.", "The gradients are those of the magnetic state, whose order, uneven filling of the orbitals or slight distortion can give a site a gradient or an asymmetry that the structure's symmetry forbids. Where it makes a site's atoms differ, the largest is given. An NQR line leaves out the hyperfine field of that order, which would split it.", "The remaining notes are on the crystal's structure and ground state.", "In our tests on five chlorides and bromides, the gap in r²SCAN with a U was up to 1.5 eV too narrow. We have tested no fluoride, whose gap may be several eV too narrow.", "r²SCAN+U can choose the wrong magnetic order, or give one to a crystal that really has none."], "values": {"sites": {"Hf": {"Vzz_1e21_V_per_m2": 20.9, "asymmetry": 0.11, "isotope": "177Hf", "quadrupole_coupling_size_MHz": 1706, "highest_NQR_line_MHz": 365}, "V": {"Vzz_1e21_V_per_m2": 2.05, "asymmetry": 0.35, "Vzz_axis": "towards a neighbouring F", "isotope": "51V", "quadrupole_coupling_size_MHz": 2.58, "highest_NQR_line_MHz": 0.546}, "F1": {"Vzz_1e21_V_per_m2": 7.19, "asymmetry": 0.11}, "F2": {"Vzz_1e21_V_per_m2": -7.25, "asymmetry": 0.77}, "F3": {"Vzz_1e21_V_per_m2": 6.84, "asymmetry": 0.09}}}, "structure": {"cell": {"a": 9.569, "b": 7.087, "c": 4.289, "beta": 93.86}, "sites": [["Hf", "2a", 0, 0, 0], ["V", "4i", 0.3823, 0, 0.7372], ["F", "4i", 0.1667, 0, 0.7446], ["F", "4i", 0.3998, 0, 0.2404], ["F", "8j", 0.0986, 0.2075, 0.246]], "relaxed_in": "r²SCAN+U (U = 1 eV on V)", "starting_structure": "a calculated one from the Alexandria database"}, "ground_state": {"method": "r²SCAN+U", "program": "dft", "energy_above_hull_meV_per_atom": 58, "magnetic_order": "antiferromagnetic"}, "notes_on_the_results": {"notes": ["By Löwdin's projections, V's d orbitals hold 3.45 electrons, and dxy + dx²−y² − (dxz + dyz)/2 − dz² is +0.02, with z along the axis of Vzz. These counts move charge from anions to cations, so they compare only between sites with like neighbours, and to about 0.03 electron. A positive imbalance makes Vzz more positive, but uneven p orbitals, which aren't counted, often outweigh it."]}, "run_times": {"this_property": ["r²SCAN+U single point with electric field gradients (11 atoms, 288 k-points, spin-polarised): 36 s on 16 vCPUs (AMD EPYC).", "r²SCAN+U single point (11 atoms, 288 k-points, spin-polarised): 43 s on 16 vCPUs (AMD EPYC).", "Together these used 21 vCPU-minutes."]}}